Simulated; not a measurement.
{"material": "amorphous Al₃₈Zr₃₅Si₂₇ oxide", "nominal_atomic_percent": {"Al": 13.52, "O": 64.41, "Si": 9.61, "Zr": 12.46}, "how_its_cells_were_made": "The learned potential PET-MAD-S 1.6 cooled 6 melts of about 103 atoms (starting temperature 3700 to 4400 K) at 81 to 97 K/ps, with its pressure corrected to DFT's, to 45% of their starting temperature, and then to 300 K in a few ps. VASP, in r²SCAN+rVV10 without spin, then relaxed each glass's atoms and volume at 0 K. Springs kept the hot anions from pairing. So fast a quench leaves more disorder than a real glass has, and the composition may really crystallise or unmix.", "cell": "Number 1 of 6. One cell's values scatter about the glass's.", "atoms_in_the_cell": {"Al": 14, "O": 67, "Si": 10, "Zr": 13}, "structure": {"method": "A learned potential's quench, last relaxed in r²SCAN+rVV10 by our DFT code.", "cubic_cell_side_angstrom": 10.897, "positions_angstrom": {"Al": [[0.76, 9.71, 7.26], [8.39, 5.62, 5.55], [8.46, 4.69, 0.27], [3.12, 5.01, 4.14], [3.35, 4.1, 7.03], [5.98, 7.06, 6.16], [3.46, 9.37, 6.65], [2.94, 1.22, 8.08], [6.11, 3.26, 1.95], [0.76, 3.21, 7.13], [3.42, 6.1, 9.58], [0.08, 1.19, 9.19], [1.95, 0.11, 10.89], [3.51, 7.73, 4.1]], "O": [[1.48, 10.31, 3.11], [10.65, 10.51, 8.46], [6.4, 7.42, 1.87], [6.51, 5.48, 5.52], [6.17, 1.42, 4.8], [3.52, 8.23, 2.45], [2.09, 4.25, 0.96], [7.01, 4.69, 1.41], [2.88, 9.16, 4.93], [9.33, 3.24, 1.14], [5.23, 2.77, 9.77], [10.74, 3.94, 8.66], [6.67, 3.44, 7.52], [7.78, 7.58, 6.3], [1.57, 1.93, 2.87], [7.82, 3.5, 9.96], [4.71, 10.55, 6.07], [10.02, 2.86, 6.54], [5.32, 10.02, 0.33], [1.68, 4.75, 6.9], [6.03, 3.83, 3.57], [9.42, 8.47, 9.77], [1.75, 5.78, 9.67], [8.16, 6.36, 3.79], [7.05, 0.62, 9.93], [1.52, 2.46, 5.63], [10.43, 3.02, 3.87], [8.57, 5.27, 7.36], [10.12, 6.08, 5.28], [9.93, 8.41, 1.55], [4.43, 3.04, 1.41], [4.11, 5.09, 8.27], [7.75, 5.94, 10.04], [6.61, 1.74, 1.33], [4.33, 7.61, 9.6], [8.65, 0.53, 2.27], [4.0, 5.31, 2.62], [10.58, 6.47, 8.35], [2.57, 6.48, 4.9], [3.7, 0.84, 3.86], [10.59, 5.73, 2.45], [10.27, 5.21, 10.81], [5.2, 7.34, 4.52], [3.85, 2.46, 7.28], [8.19, 10.12, 6.92], [4.35, 5.24, 10.85], [8.8, 9.14, 4.45], [2.47, 10.52, 7.53], [8.85, 1.21, 5.02], [0.6, 10.4, 5.63], [9.36, 10.57, 10.89], [1.32, 1.94, 8.19], [8.18, 3.78, 5.11], [5.82, 10.18, 3.57], [4.09, 4.25, 5.4], [3.3, 0.69, 9.76], [0.6, 8.09, 4.3], [9.25, 1.58, 9.08], [4.85, 8.22, 7.11], [0.95, 9.52, 10.89], [10.19, 8.42, 6.77], [6.25, 6.49, 8.02], [1.66, 4.25, 3.63], [6.91, 8.71, 8.93], [3.11, 0.37, 1.33], [1.86, 8.23, 7.09], [0.71, 1.34, 10.8]], "Si": [[0.24, 5.36, 9.4], [5.0, 0.27, 4.66], [10.27, 9.18, 0.15], [5.54, 7.88, 8.6], [8.8, 8.89, 6.08], [1.3, 9.54, 4.5], [9.37, 2.7, 5.06], [1.16, 2.82, 4.16], [3.65, 4.46, 1.22], [2.51, 0.61, 2.79]], "Zr": [[5.22, 8.95, 1.91], [6.33, 5.94, 3.18], [9.9, 7.36, 3.26], [5.92, 4.45, 9.3], [7.86, 0.02, 3.87], [8.46, 6.99, 8.57], [5.98, 3.4, 5.55], [8.46, 1.47, 0.43], [8.42, 10.33, 8.96], [0.25, 4.09, 1.68], [8.66, 3.37, 8.1], [0.8, 6.68, 6.34], [5.08, 1.07, 10.84]]}}, "density": {"method": "The volume that VASP's r²SCAN+rVV10 gave after the learned potential's quench.", "known_error": "It was 4% from the measured density (root mean square) in 45 oxide glasses and dense films.", "g_per_cm3": 3.74}, "thermal_conductivity": {"method": "Calculated by the harmonic theory of Allen and Feldman, in r²SCAN+rVV10 without spin, by our plane-wave PAW DFT code. That relaxed the cell's atoms again at its volume, to 0.003 eV/Å, and found its force constants by perturbation theory, at 500 eV and Γ. They were interpolated to 4×4×4 wavevectors, with the long-ranged forces of the Born charges. A mode's diffusivity sums its couplings to the others by the heat flux, and we gave that sum's delta function a Gaussian's standard deviation of 1.3 meV, which is four spacings of the lower half of the modes. The modes have Bose–Einstein statistics, and the structure is frozen at every temperature. Anharmonicity, the long free paths of sound waves, any electrons' heat and a film's interfaces are left out.", "known_error": "It usually reads low, and it failed its check on films. For about 55 bulk oxide glasses at room temperature, it gave a median 0.8 of the measured value, and 0.65 to 1.1 for eight in ten. About a quarter of those were measured as diffusivities, which we multiplied by our own heat capacities. For 19 oxide and nitride films the median was 0.8 too, but that range was 0.5 to 1.6, and it predicted the changes between one laboratory's films no better than assuming none. In–Zn and In–Ga–Zn oxides read 0.45 to 0.75, and no oxide of Hf or Zr could be checked. Other temperatures are nearly unchecked, and the cold values can be much lower still, as Si₃N₄'s was at 100 K.", "at_300_k_w_per_m_k": 0.94, "along_x_y_and_z_at_300_k_w_per_m_k": [1.01, 0.928, 0.878], "by_temperature_w_per_m_k": {"100 K": 0.431, "150 K": 0.622, "200 K": 0.763, "250 K": 0.865, "300 K": 0.94, "400 K": 1.04, "500 K": 1.1, "600 K": 1.13}}, "dielectric_response": {"method": "Perturbation theory in r²SCAN+rVV10 by our DFT code, on a shifted 2×2×2 mesh, with the ions' part from the harmonic modes at Γ. One soft mode can dominate that part in a cell.", "known_error": "These weren't themselves checked against measurements. In 356 oxide cells both constants were a median 2% above those of a method in VASP, whose static constant erred by about 25% against measured oxides. That one was 1.6 to 1.8 times too high for five of nine films with much La or Zr, and only 0.4 to 0.6 of the four highest measured constants, those of Nb₂O₅, SrTa₂O₆, LaLuO₃ and a bismuth borate.", "electronic_dielectric_constant": 3.29, "static_dielectric_constant": 11.5, "mean_born_charges_e": {"Al": 2.84, "O": -2.04, "Si": 3.34, "Zr": 4.87}}, "run_times": ["r²SCAN+rVV10 relaxation, perturbation theory with a field and Allen–Feldman sums in our DFT code (104 atoms): 479 s on 16 vCPUs (AMD EPYC)."]}